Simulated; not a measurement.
{"film": "amorphous InGaZnO₄ of low density (5.24 g/cm³)", "defect": "one added H", "method": "Plane-wave PAW DFT in VASP 6.6.1, with the potentials In_d, Ga_d_GW, Zn, O and H, at 450 eV, in a periodic amorphous cell of about 72 metal atoms, made self-consistent at the one k-point (¼, ¼, ¼). Each run begins with a rough one in PBEsol, which in a charged cell gives a BRMIX warning, as it starts from neutral atoms. Every run is a single point at a structure that r²SCAN relaxed in our DFT code, in a cell that a learned potential had quenched. A defect's structure is a minimum from a search about one site. It needn't be the lowest there, nor its charge the stable one. The cell has one defect for about 100 O, and a uniform background cancels any charge. Its O are matched to the perfect film's by the least movement, which also names any vacant site, and a distance from the defect is from the nearest of that site and its H. r²SCAN and LAK are meta-GGAs, and HSE06 is a screened hybrid. A quadrupole coupling, as NMR sees it, is C_Q = eQV_zz/h, where V_zz is the largest principal value in size of the electric field gradient at the nucleus, with the atoms at rest and no spin. η is that tensor's asymmetry, from 0 to 1, and near 1 the sign of C_Q means little. Q is 2.85783 for ²H, −25.58 for ¹⁷O, 772 for ¹¹⁵In, 107 for ⁷¹Ga and 122 for ⁶⁷Zn, in mb (Pyykkö, Mol. Phys. 116, 1328, 2018), the last good to 8%. The cores are frozen, so their polarisation is left out. The atoms described are any H, any hydroxyl's O, the nearest metal to any H on metal and, where electrons are trapped, the nearby metal or pair of metals whose spheres gain most s electrons in r²SCAN. Beside an H, those must also match the metals that hold the electrons in our DFT code. If that leaves no O or no metal, the most changed one is added, which is that within 4 Å whose 1s level the defect moves most, up or down. In, Ga and Zn count as bonded to O within 2.65, 2.35 and 2.5 Å, and to H within 2.45, 2.2 and 2.25, and H to O within 1.3.", "film's_making": "The film is modelled by 8 cubic, periodic and stoichiometric cells of 168 atoms, with no surface and no hydrogen of their own. A learned potential cooled each from a melt, at 10 K/ps from 1,900 to 700 K, in a swollen box that it then released, which left it less dense, with wider voids. r²SCAN relaxed the cells to zero pressure, though a cube keeps a shear stress of about 1 GPa, and aged them: it put a vacancy (neutral, and +2) or a proton at each O, or a hydride beside each metal atom, relaxed, undid that and relaxed again, and kept any form that was over 0.04 eV lower with no O–O or metal–metal bond. A wider search can still find lower ones. A sputtered or ALD film isn't made so, and its structure may differ.", "known_errors": "Against PySCF's r²SCAN with all electrons in 11 small molecules, the gradients at In, Ga and Zn were on average 10 to 12% too small with the usual potentials, and 2 to 4% with semicore ones, which free the next s and p shells. With either they were about 4% too small at O, and 3% too large at H. In four cells of amorphous InGaZnO₄, semicore potentials raised In's by 10%, Ga's by 9% and Zn's by 4%. No value here is corrected for that. In five defects' cells with the usual potentials, a cutoff of 600 eV or four k-points moved an element's in r²SCAN by under 1% on average. No larger cell was tried, and no second code has repeated a film.", "lab_check": "Against seven measured couplings of Zn, Ga and O in crystalline oxides and hydroxides, r²SCAN's median miss was 20%, which misses our bar of 15%, LAK's 20% and HSE06's 18%. r²SCAN's were 20 to 26% too small at three Ga, 43% at the one Zn, and up to 17% too large at three O. With semicore potentials, which we tried afterwards, its median miss was 18%. We found none at In or H, or in a film.", "series": "Quadrupole couplings: added H atoms in amorphous InGaZnO₄ of low density (5.24 g/cm³)", "cell": {"name": "cell 3, site 79", "atoms_with_no_defect": "In24 Ga24 Zn24 O96", "side_Å": 13.47, "film's_density_g/cm³": 5.24}, "charge": "−1", "hydrogen_is": "a hydroxyl", "atoms_within_4_Å_of_the_defect_or_described_below,_by_their_numbers_in_this_cell,_xyz_in_Å": "H 168: 0.00 0.00 0.00; O 129: 0.31 -0.91 0.15; O 79: -0.05 1.53 1.13; Zn 55: -0.83 -2.11 -0.93; In 1: -0.56 -0.46 2.41; In 21: 2.49 -0.59 0.40; Zn 69: 1.10 2.35 -0.52; O 78: 2.51 1.03 -0.81; O 130: -1.41 -0.85 -2.38; O 75: -2.66 -0.68 1.58; O 98: 0.03 2.54 -2.10; O 109: 2.59 0.28 2.28; In 11: 1.46 2.21 2.46; O 147: -2.98 2.10 -0.08; In 22: -1.65 2.93 1.43; O 102: 2.58 -2.63 -0.13; O 151: 1.38 0.19 -3.44; O 135: -1.96 -3.22 0.16; Ga 24: -0.25 -0.47 -3.76; In 6: -1.93 2.89 -1.71; O 121: 0.23 -3.59 -1.65; Ga 35: 2.93 0.74 -2.58", "about_this_form": ["Its H is bonded as at charge +1, and metals nearby trap the two further electrons. Except in Ga-rich films with no In, such forms nearly always lie over their site's form at +1 in HSE06, even with the Fermi level at the conduction edge.", "The film doesn't go back once this defect is undone, so its changes include a lasting rearrangement."], "nuclei": [{"nucleus": "²H of atom 168", "is": "a hydroxyl's H", "neighbours_(and_how_many_O_each_metal_has)": "nearest O at 0.975 and 1.90 Å; its O has Zn at 1.97 Å (4 O), In at 2.22 Å (5 O), In at 2.46 Å (3 O)", "C_Q_MHz": {"r²SCAN": 0.265, "LAK": 0.265, "HSE06": 0.267}, "η": {"r²SCAN": 0.05, "LAK": 0.05, "HSE06": 0.05}}, {"nucleus": "¹⁷O of atom 129", "is": "a hydroxyl's O", "neighbours_(and_how_many_O_each_metal_has)": "Zn at 1.97 Å (4 O), In at 2.22 Å (5 O), In at 2.46 Å (3 O); H at 0.975 Å", "from_the_defect_Å": 0.97, "in_the_perfect_film": "Zn at 1.85 Å (3 O), In at 2.05 Å (5 O), In at 2.10 Å (5 O)", "moved_from_there_Å": 0.24, "in_the_perfect_film_in_r²SCAN": {"C_Q_MHz": 4.84, "η": 0.44}, "C_Q_MHz": {"r²SCAN": -5.05, "LAK": -5.38, "HSE06": -5.08}, "η": {"r²SCAN": 0.8, "LAK": 0.69, "HSE06": 0.85}}, {"nucleus": "¹¹⁵In of atom 1", "is": "a metal with a share of the trapped electrons", "neighbours": "O at 2.27, 2.41 and 2.46 Å; nearest metal Ga at 3.30 Å", "from_the_defect_Å": 2.51, "in_the_perfect_film": "O at 2.05, 2.12, 2.12, 2.15 and 2.23 Å; nearest metal Zn at 3.22 Å", "moved_from_there_Å": 2.65, "s_electrons_gained_in_r²SCAN": 0.42, "in_the_perfect_film_in_r²SCAN": {"C_Q_MHz": -265, "η": 0.47}, "C_Q_MHz": {"r²SCAN": 210, "LAK": 207, "HSE06": 213}, "η": {"r²SCAN": 0.88, "LAK": 0.93, "HSE06": 0.89}}], "other_atoms_within_4_Å": {"columns": "the atom (and its neighbours), its distance from the defect in Å, C_Q in MHz in the perfect film in r²SCAN, the same here in r²SCAN, LAK and HSE06, and η here in r²SCAN", "rows": ["O 79 (In3Zn) 1.90 -2.99 1.99 1.94 1.97 0.46", "Zn 55 (4 O, was 3 O) 2.45 53.8 -12.4 -12.6 -12.9 0.57", "In 21 (5 O) 2.59 113 183 182 193 0.42", "Zn 69 (4 O) 2.65 19.5 25.4 25.8 25.7 0.72", "O 78 (InGaZn) 2.84 4.91 4.73 4.27 4.94 0.10", "O 130 (Ga2Zn, was InGa2) 2.89 5.75 5.36 4.96 5.54 0.18", "O 75 (In2Ga) 3.17 4.84 4.79 4.42 5.03 0.45", "O 98 (In2Zn) 3.29 4.57 5.17 4.79 5.40 0.21", "O 109 (In3) 3.46 5.79 5.71 5.23 6.06 0.17", "In 11 (5 O) 3.61 -371 -370 -367 -392 0.37", "O 147 (In2Ga, was In3) 3.65 3.02 4.22 3.94 4.33 0.94", "In 22 (5 O, was 6 O) 3.66 236 217 213 228 0.74", "O 102 (In2Ga) 3.69 4.74 5.81 5.42 6.01 0.59", "O 151 (InGa2) 3.72 -5.41 -5.38 -5.04 -5.56 0.82", "O 135 (InGaZn) 3.77 4.69 4.21 3.86 4.37 0.37", "Ga 24 (4 O) 3.80 14.4 14.7 14.8 15.2 0.81", "In 6 (5 O, was 4 O) 3.87 221 -176 -174 -188 0.84", "O 121 (Ga2Zn) 3.96 4.69 5.52 5.11 5.68 0.48", "Ga 35 (4 O) 3.97 -11.5 -13.7 -13.7 -14.3 0.71"]}, "run_times": ["r²SCAN ground state, with core levels and field gradients, in VASP, 2 runs (168 to 169 atoms): 925 to 1,119 s each on 16 vCPUs (AMD EPYC, Intel Xeon).", "LAK ground state, with core levels and field gradients, in VASP (169 atoms): 1,042 s on 16 vCPUs (AMD EPYC).", "HSE06 ground state, with core levels and field gradients, in VASP (169 atoms): 2,748 s on 16 vCPUs (Intel Xeon)."]}